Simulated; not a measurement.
{"film": "Ni2Si", "face": "δ-Ni₂Si(100)", "precursor": "NiCp(NO)", "co_reactants": ["SiH3Cl"], "abbreviations": {"CpH": "cyclopentadiene, C5H6", "Cp": "cyclopentadienyl, C5H5"}, "about": "A calculated cycle of thermal atomic layer deposition (ALD), in growth on one face of the film itself, so it says nothing of nucleation on another material. Its values are calculated, and use a measurement only where they say so. The precursor and the process may never have been tried, and volatility wasn't calculated. * marks an adsorbed species, (g) a gas and (s) a solid. Formulas show which atoms are joined, and no multiple bonds.", "caveat": "In rev-vdW-DF2's tests of this slab with Cl, CO and an adatom, a finer k-mesh than the energies' moved an energy of adsorption by up to 0.007 eV (0.5%), a wider cell (where the site was the same) by 0.009 eV (0.7%), and more held layers by 0.07 eV (5.0%), where the percentages are of those energies' mean size. The film is taken to be this form of the crystal, though it may grow in another, or be amorphous.", "series": ["Thermal ALD on δ-Ni₂Si(100) with SiH3Cl, in which the metal's precursor changes", "Thermal ALD on δ-Ni₂Si(100) from NiCp(NO), in which the co-reactant changes", "Thermal ALD from NiCp(NO) and SiH3Cl, in which the film or its face changes"], "conditions": "NiCp(NO) at 10 Pa for 2 s, then SiH3Cl at 100 Pa for 10 s, each followed by 5 s in vacuum.", "method": {"slab": "The slab was cut from the crystal at rev-vdW-DF2's lattice (a = 5.016, b = 3.715, c = 7.040 Å), and is 6.9 Å thick, with its lowest 44% of atoms held and Ni outermost. In rev-vdW-DF2 it had the lowest surface energy, by only 1 to 3%, of 57 endings of 9 low-index faces that aren't polar, each in its smallest cell, at chemical potentials midway between those of the film's equilibria with its two neighbouring solids.", "dft": "Plane-wave PAW DFT in our DFT code. Each adsorbed fragment and each step was calculated alone on a slab about 11 to 14 Å wide. Learned potentials proposed poses and paths, and rev-vdW-DF2 gave the structures and the adsorbates' harmonic vibrations. r²SCAN+rVV10, optB88-vdW and RPBE are single points on those. optB88-vdW is close kin to rev-vdW-DF2, so their agreement shows little. RPBE has no dispersion, and can leave a molecule unbound on those structures, which acts as a false barrier to its landing, so its kinetics means little for bulky precursors.", "network": "The steps were listed by rule: the loss of each ligand, the scissions of small fragments, chosen transfers of H and of ligands, and the ways to volatile products. A step outside that list may be faster. A metal complex or silane that any of our cycles doses is taken only in the pose in which it lands, even where a step makes it on the face. Some have a form that is lower by 0.2 to about 2 eV, so such a step can be far too slow. A larger ligand breaks down only by the one or two routes that a rough search with the learned potential PET-MAD found easiest, and takes H in one order. That choice matters: for one Ru precursor, adding other cycles' carbon fragments cut the growth 7 to 600 times, and the precursor's own deposition thousands of times.", "rates": "Harmonic transition-state theory, on the adsorbates' own modes less a saddle's lowest, with those under 50 cm⁻¹ raised to that, and ideal gases with their full entropy. There's no tunnelling, and equivalent paths count once. Diffusion and a molecule's landing in its adsorbed state are assumed to have no barrier. An atom joins or leaves a solid, with no barrier, as a bare adatom. On a flat face a lone one usually lies well above the solid, so the last ligand may leave more easily at a real step or island. A metal atom can also do so with one of the face's O, as at a kink, and in a further run with one halogen. Either can give etching, which may or may not be real. Where DFT's layers of a compound film's own elements, or of Al or Zn, gather into islands, atoms also pass straight between those and the solids, which can speed etching as well as growth, though a step's values are a lone adatom's. Other atoms first have to leave theirs.", "simulation": "Our own mean-field rate equations, with 15 sites a nm² and nothing fitted to measurements, ran from the clean face for up to 100 cycles. Residues can go on building up for thousands, so even a growth that isn't marked as still changing may later fall, or stop. By-products never return, one with a metal, Si or B but no C or H leaves no faster than its vapour pressure in that functional allows (where it isn't also a reactant, and the calculated solids and 100 Pa of O2 can make it up; RPBE's is often many powers of ten above the others', and can give false etching), and the face keeps its structure. In a cycle, residues stay on top and block the face, and a solid that their chemical potentials favour is only noted. The precursor was also run by itself, on the steps that all its cycles on this face share, and once more with its metal's carbides, nitrides, oxides and phosphides free to grow and one atomic layer of the film within reach. Any carbon of its own can also become graphite, with no barrier, in a third such run, and in no other. In those three its own O, and its N except on a nitride, are crowded as its other fragments are. No other solid has a surface of its own, so the model can miss the growth of an oxide that ends a real window. The cycles ended sooner only where they repeated exactly, or were very slow to integrate. Any others are marked as still changing if their deposit varied by over 5% plus 0.005 atoms a nm² in the last 30, unless they swing. A swing's mean can depend on the time steps. The metal and each calculated compound of the film's two elements can grow, with no barrier to nucleation or to mixing, though a bare metal atom reaches a compound only through its pure solid, and one atomic layer of the earlier film can react in each cycle, or in the whole of a reactant's run by itself. Many windows rest on that depth. Si or B that nothing takes up stays adsorbed, so its dose limits itself by assumption. Bare foreign adatoms that are under 1e-20 a site name no solid, unless the face also holds islands of them, or bare carbon chains.", "crowding": "A fragment's binding weakens as in DFT's layers of it, or of one with the same two or more atoms other than H, and steeply beyond the densest, which a small cell can make too sharp for a large ligand. Any other, and NH3, is raised by the layer's spreading pressure times its van der Waals footprint, and if it's volatile by at most its binding. Any attraction in DFT's layers is left out, unless single atoms gather into islands. A gas with a calculated vapour pressure counts as volatile above 1e-4 Pa, a sharp switch that can itself start or stop the growth. Only this cycle's own layers lend their curves, so another cycle on this face may crowd the same fragment differently. A molecule that may lie on top of the layer takes almost no room, so one that evaporates slowly can pile up past a layer. A metal complex's saddle is raised as its reactants are, and any other by the mean of its two sides. There are no hydrogen bonds between unlike species, so NH3 and H2O are hindered too much. In 5678 of our rev-vdW-DF2 calculations of a fragment or a saddle in a layer of another, made after this rule was chosen, the mean rise was 0.52 eV, and 0.80 eV by this rule, whose mean error was 0.50 eV (77% of the rises' mean size). 40% of those layers were of O, CO, Cl or F, and 75% on pure metals. A full layer can jam, since a step's products need their whole size in it, which can give a false lack of growth. Growth can be very sensitive to those sizes: making one residue 7% smaller cut one cycle's a hundredfold, and giving fragments that differ only in H their own sizes, in place of one, moved some onsets by over 200 K, in several functionals alike. The model also assumes that H crowds only H, that bare metal atoms crowd only each other, that a co-reactant's own O, N, halogen, Si, B, Al or Zn species crowd only each other (but for O beside a halide or oxide precursor), and that all the rest crowd each other. In DFT's layers those groups do crowd each other. The assumption stands in for a real layer's defects and for reactions on top of it, so the groups' amounts can add up to more than a real face holds. One further run has a single group. Where a layer was calculated in two cells, and its lone fragment binds more strongly in the wider one than in the narrower, that gain counts as part of the crowding here, also for the fragments that take its curve, and so isn't in the printed steps."}, "checks_against_measurements": ["This model missed our pass mark against published processes (70% of each outcome right, and temperatures within 50 K, better than guessing their median and 75% in order). So did an earlier version, whose cases guided its changes. It ran at its own doses, on flat faces, and is fitted to no case, but wasn't built blind to any. Growth counted, self-limited or not, at any temperature that the paper tried, unless one foreign solid stayed favoured. The figures are rev-vdW-DF2's. Its new cases are too few for a pass. Of 6 processes that grew the metal, it grew it in 3, but all of those are just old cases with one more dose. In 6 that grew an oxide or a nitride, it grew no metal, but nothing else either. For 7 precursors, its temperatures of decomposition were a mean 219 K from the published ones (42% of the absolute temperature; +162 K with its sign), or 120 K (23%; +40 K) if their carbon can become graphite, against 85 K for guessing their median. Many of the published ones are only upper bounds, and one is disputed. On the old cases, which are no test of the changes, it grew the metal in 19 of the 24 that did (RPBE in 4, and rev-vdW-DF2 in 2 if every adsorbate crowds every other), and wrongly in 3 of the 11 that didn't. It was off by 78 K (16%; +58 K) in 18 lowest reported temperatures of growth, against 47 K for guessing, and by 267 K (50%; +255 K) in 8 of decomposition, or 126 K (24%; +37 K) with graphite, against 86 K. Temperatures outside 50 to 650 °C count as those ends, and without graphite 9 of the 15 precursors didn't decompose below 650 °C. Most of the processes that grew the metal burn the ligands of Ru, Rh or Ir, and none confirms the model's growth from a chloride, or of a silicide or an aluminide.", "Against the tabulated enthalpies of 26 whole reactions of 12 precursors (halides, carbonyls and RuO₄), for each molecule of precursor, the mean absolute error was 1.57 eV (47% of the mean size) in rev-vdW-DF2, 1.59 (47%) in r²SCAN+rVV10, 1.94 (57%) in optB88-vdW and 1.76 (52%) in RPBE. Every one was too far uphill in every method, so the methods' spread doesn't show this error. VASP repeated three of them in all but RPBE, and was a further 0.05 to 0.36 eV uphill (2% to 13% of the error). In rev-vdW-DF2, 93 differences between them of over 0.3 eV (5.1 on average) were 15% off, and 95% had the right sign. So rev-vdW-DF2 missed our pass mark (0.5 eV and 15%). For 3 that burn two precursors' ligands, the mean absolute error was 5.53 eV (8.9% of the mean size) in rev-vdW-DF2, 4.46 (7.1%) in r²SCAN+rVV10, 5.67 (9.1%) in optB88-vdW and 4.88 (7.8%) in RPBE. So rev-vdW-DF2 missed our pass mark (the same).", "Against 15 barriers of small molecules on Ru, Rh, Ir and NiAl, derived from measurements (three are those of functionals that match molecular beams, one of them RPBE), the mean absolute error was 0.41 eV (46% of the mean size) in rev-vdW-DF2, 0.50 (55%) in r²SCAN+rVV10, 0.35 (39%) in optB88-vdW and 0.16 (18%) in RPBE. On average rev-vdW-DF2 put the 7 from the gas 0.56 eV (77%) too low, the 5 splittings on the surface 0.29 eV (31%) too low and the 3 recombinations 0.28 eV (22%) too high. In rev-vdW-DF2, 29 differences between them of over 0.2 eV (0.87 on average) were 58% off, and 86% had the right sign. So rev-vdW-DF2 missed our pass mark (0.2 eV and 25%, with differences under 50% off and 85% right in sign). RPBE met it. Trends between faces are barely tested. No measured case had a halogen, a precursor or a large ligand, or was on Mo or a silicide.", "Against 9 binding energies of H, O and small molecules on Ru, Rh and Ir, derived from measurements, the mean absolute error was 0.33 eV (29% of the mean size) in rev-vdW-DF2, 0.49 (43%) in r²SCAN+rVV10, 0.33 (29%) in optB88-vdW and 0.29 (25%) in RPBE. In rev-vdW-DF2, all of them were too strong. RPBE's error is mostly that of NH₃ and two alkanes, which it binds too weakly or not at all. In rev-vdW-DF2, 7 differences between them of over 0.2 eV (0.61 on average) were 25% off, and 100% had the right sign. So rev-vdW-DF2 missed our pass mark (0.2 eV and 25%, with differences under 50% off and 85% right in sign). Trends between faces are barely tested. No measured case had a halogen, a precursor or a large ligand, or was on Mo or a compound."], "this_network": {"fragments": 95, "steps": {"with a saddle": 135, "with no saddle on their lowest proposed path": 2, "dropped, since a fragment of theirs falls apart by itself": 1}, "layers": 24}, "how_steps_are_given": "Each functional's list is the reaction energy and the barrier (electronic, in eV), and log10 of the rate constant per second at 200, 300 and 400 °C. All are for the bare face, and count from reactants that lie apart, so crowding changes them. A rate is the constant times each reactant's coverage, and a landing's is for one site at its dose's pressure. The bonds and the prefactor are rev-vdW-DF2's, and the prefactor goes with the electronic barrier at 300 °C. The lists of fastest steps rank only scissions, chosen transfers and desorption, and not additions or most other reverse steps, which may be faster.", "cycle": {"simulation": "rev-vdW-DF2's at 500 °C", "outcome": "self-limited growth, off the film's composition, with solid SiC favoured", "its last cycle's balance for each Ni atom, to two figures, without traces but with side reactions, which an endless supply of gas can make huge": "NiCp(NO)(g) + 2.5 SiH3Cl(g) → NiSi2(s) + 0.54 SiCl2(g) + 2.5 C2H2(g) + 3.1 H2(g) + NO(g) + 1.4 HCl(g) + 0.076 Cl(g)", "route": "One closed route along that cycle's net flows, for one unit of NiSi2. Others run beside it, so its net reaction needn't be the balance.", "net": {"reaction": "NiCp(NO)(g) + 2 SiH3Cl(g) → NiSi2(s) + 5/2 C2H2(g) + 2 H2(g) + NO(g) + 2 HCl(g)", "electronic energy, and free energy at 200, 300 and 400 °C with each gas at 1 bar, in eV": {"rev-vdW-DF2": [6.36, 3.03, 2.41, 1.79], "r²SCAN+rVV10": [6.49, 3.16, 2.54, 1.91], "optB88-vdW": [6.5, 3.18, 2.56, 1.93], "RPBE": [6.25, 2.92, 2.3, 1.67]}, "agreement": "The functionals agree on the sign at 300 °C, where they differ by up to 0.26 eV, or 11% of its mean size.", "by_other_methods": {"about": "Enthalpy at 298 K, partly from measurement. The gases and the solid's free atoms are in each method, in Gaussians, with rev-vdW-DF2's vibrations. The atoms condense by their elements' measured enthalpies of sublimation (CRC Handbook, 2000), and a compound forms from its elements in rev-vdW-DF2. It has no spin–orbit coupling, whose lowering of a heavy atom would put deposition further downhill. No rate or simulation uses it. Against the tabulated enthalpies of 12 reductions of gaseous halides and oxides by H₂, the mean absolute error was 0.46 eV (20% of the mean size) in ωB97M-V, 0.55 (23%) in ωB97M(2) and 0.35 (15%) in CCSD(T). So ωB97M-V missed our pass mark (0.5 eV and 15%). On the 26 reactions by which the slabs' methods were checked, the mean absolute error was 0.72 eV (21% of the mean size) in ωB97M-V, 0.85 (25%) in ωB97M(2) and 0.32 (9.4%) in CCSD(T). On the 3 that burn ligands, the mean absolute error was 1.68 eV (2.7% of the mean size) in ωB97M-V, 1.68 (2.7%) in ωB97M(2) and 0.32 (2.1%) in CCSD(T) (on the 1 that gave a value). No scored case had Rh or Ir. The double hybrid ωB97M(2) can break down on Ni and Co complexes: it gives 4.0 eV for Ni(CO)4 → Ni + 4 CO, over twice CCSD(T)'s 1.9. No scored case had Co.", "enthalpy_at_25_°C_eV": {"CCSD(T)": 5.26, "ωB97M-V": 4.37, "ωB97M(2)": 6.01}}}, "doses": [{"dose": "NiCp(NO)", "sum": "NiCp(NO)(g) + 2 Si* → NiSi2(s) + C2H2(g) + CHCHC* + 1/2 H2(g) + NO(g)", "steps": [{"step": "NiCp(NO)(g) → NiCp(NO)*", "rev-vdW-DF2": [-2.93, 0.0, 3.8, 3.8, 3.7], "r²SCAN+rVV10": [-3.27, 0.0, 3.8, 3.8, 3.7], "optB88-vdW": [-2.87, 0.0, 3.8, 3.8, 3.7], "RPBE": [-1.34, 0.0, 3.8, 3.8, 3.7]}, {"step": "NiCp(NO)* → Ni(Cp)* + NO*", "rev-vdW-DF2": [0.0, 0.61, 7.7, 8.8, 9.5], "r²SCAN+rVV10": [-0.01, 0.67, 7.0, 8.2, 9.1], "optB88-vdW": [0.02, 0.6, 7.7, 8.8, 9.6], "RPBE": [-0.16, 0.44, 9.4, 10.2, 10.8], "bonds_at_the_saddle": "Ni–N 3.31 Å", "log10_prefactor": 14.1}, {"step": "Ni(Cp)* → Ni* + (Cp)*", "rev-vdW-DF2": [0.34, 0.6, 6.6, 7.8, 8.6], "r²SCAN+rVV10": [0.47, 0.65, 6.0, 7.3, 8.2], "optB88-vdW": [0.32, 0.58, 6.8, 7.9, 8.7], "RPBE": [0.31, 0.54, 7.2, 8.2, 9.0], "bonds_at_the_saddle": "Ni–C 2.86 Å", "log10_prefactor": 13.0}, {"step": "(Cp)* → cyclo[CCHCHCHCH]* + H*", "rev-vdW-DF2": [0.65, 1.02, 2.5, 4.3, 5.6], "r²SCAN+rVV10": [0.5, 0.87, 4.2, 5.7, 6.7], "optB88-vdW": [0.74, 1.11, 1.6, 3.5, 4.9], "RPBE": [0.62, 1.07, 2.0, 3.9, 5.2], "bonds_at_the_saddle": "C–H 1.82 Å", "log10_prefactor": 13.3}, {"step": "cyclo[CCHCHCHCH]* → cyclo[CCCHCHCH]* + H*", "rev-vdW-DF2": [0.2, 0.76, 6.9, 8.1, 8.9], "r²SCAN+rVV10": [0.19, 0.83, 6.1, 7.4, 8.3], "optB88-vdW": [0.21, 0.79, 6.6, 7.8, 8.7], "RPBE": [0.29, 0.81, 6.4, 7.7, 8.5], "bonds_at_the_saddle": "C–H 1.85 Å", "log10_prefactor": 14.8}, {"step": "cyclo[CCCHCHCH]* → CHCHCHCC*", "rev-vdW-DF2": [0.79, 1.3, -0.2, 2.1, 3.8], "r²SCAN+rVV10": [0.66, 1.32, -0.5, 1.9, 3.6], "optB88-vdW": [0.82, 1.32, -0.4, 1.9, 3.6], "RPBE": [0.89, 1.35, -0.7, 1.7, 3.4], "bonds_at_the_saddle": "C–C 2.10 Å", "log10_prefactor": 13.5}, {"step": "CHCHCHCC* → CHCHCH* + C2*", "rev-vdW-DF2": [0.35, 1.33, -0.2, 2.1, 3.8], "r²SCAN+rVV10": [0.33, 1.47, -1.8, 0.8, 2.7], "optB88-vdW": [0.4, 1.34, -0.3, 2.0, 3.7], "RPBE": [0.22, 1.22, 0.9, 3.1, 4.6], "bonds_at_the_saddle": "C–C 2.08 Å", "log10_prefactor": 13.8}, {"step": "CHCHCH* → CHCHC* + H*", "rev-vdW-DF2": [0.21, 0.65, 7.5, 8.5, 9.3], "r²SCAN+rVV10": [0.17, 0.62, 7.8, 8.8, 9.4], "optB88-vdW": [0.32, 0.76, 6.3, 7.5, 8.4], "RPBE": [0.3, 0.79, 6.0, 7.2, 8.2], "bonds_at_the_saddle": "C–H 1.74 Å", "log10_prefactor": 14.2}, {"step": "C2* + H* → CHC*", "rev-vdW-DF2": [-0.34, 0.51, 7.5, 8.5, 9.2], "r²SCAN+rVV10": [-0.3, 0.52, 7.5, 8.4, 9.1], "optB88-vdW": [-0.47, 0.52, 7.4, 8.4, 9.1], "RPBE": [-0.39, 0.58, 6.8, 7.9, 8.7], "bonds_at_the_saddle": "C–H 1.72 Å", "log10_prefactor": 13.0}, {"step": "CHC* + H* → C2H2*", "rev-vdW-DF2": [-0.55, 0.5, 7.0, 7.9, 8.5], "r²SCAN+rVV10": [-0.6, 0.5, 6.9, 7.8, 8.5], "optB88-vdW": [-0.57, 0.58, 6.1, 7.2, 7.9], "RPBE": [-0.5, 0.65, 5.4, 6.6, 7.4], "bonds_at_the_saddle": "C–H 1.88 Å", "log10_prefactor": 12.3}, {"step": "C2H2* → C2H2(g)", "rev-vdW-DF2": [2.09, 2.09, -4.4, -0.6, 2.0], "r²SCAN+rVV10": [2.37, 2.37, -7.4, -3.2, -0.2], "optB88-vdW": [1.97, 1.97, -3.1, 0.4, 2.9], "RPBE": [1.43, 1.43, 2.6, 5.2, 6.9], "log10_prefactor": 17.7}, {"step": "NO* → NO(g)", "rev-vdW-DF2": [2.17, 2.17, -6.6, -2.7, 0.0], "r²SCAN+rVV10": [2.19, 2.19, -6.8, -2.9, -0.2], "optB88-vdW": [2.08, 2.08, -5.6, -1.9, 0.7], "RPBE": [1.77, 1.77, -2.3, 0.8, 3.0], "log10_prefactor": 16.4}, {"step": "2 H* → H2*", "times": "1/2", "rev-vdW-DF2": [-0.04, 0.4, 9.3, 10.1, 10.7], "r²SCAN+rVV10": [-0.05, 0.37, 9.7, 10.4, 10.9], "optB88-vdW": [-0.09, 0.4, 9.4, 10.2, 10.7], "RPBE": [-0.01, 0.47, 8.7, 9.6, 10.2], "bonds_at_the_saddle": "H–H 1.59 Å", "log10_prefactor": 13.7}, {"step": "H2* → H2(g)", "times": "1/2", "rev-vdW-DF2": [0.58, 0.58, 9.0, 9.9, 10.6], "r²SCAN+rVV10": [0.73, 0.73, 7.4, 8.6, 9.5], "optB88-vdW": [0.52, 0.52, 9.7, 10.5, 11.1], "RPBE": [0.37, 0.37, 11.2, 11.7, 12.1], "log10_prefactor": 15.0}, {"step": "Ni* → Ni(s)", "reaction_energy_eV": {"rev-vdW-DF2": -0.06, "r²SCAN+rVV10": -0.2, "optB88-vdW": -0.02, "RPBE": 0.08}}, {"step": "1/2 Ni(s) + Si* → 1/2 NiSi2(s)", "times": "2", "reaction_energy_eV": {"rev-vdW-DF2": -0.05, "r²SCAN+rVV10": -0.16, "optB88-vdW": -0.03, "RPBE": 0.04}}]}, {"dose": "SiH3Cl", "sum": "2 SiH3Cl(g) + CHCHC* → 3/2 C2H2(g) + 3/2 H2(g) + 2 HCl(g) + 2 Si*", "steps": [{"step": "SiH3Cl(g) → SiH3Cl*", "times": "2", "rev-vdW-DF2": [-1.84, 0.0, 5.0, 5.0, 4.9], "r²SCAN+rVV10": [-2.12, 0.0, 5.0, 5.0, 4.9], "optB88-vdW": [-1.7, 0.0, 5.0, 5.0, 4.9], "RPBE": [-1.07, 0.0, 5.0, 5.0, 4.9]}, {"step": "CHCHC* → CHC* + CH*", "rev-vdW-DF2": [1.14, 1.95, -6.1, -2.6, -0.1], "r²SCAN+rVV10": [1.21, 1.99, -6.6, -3.0, -0.5], "optB88-vdW": [1.05, 1.92, -5.8, -2.3, 0.1], "RPBE": [1.13, 2.0, -6.6, -3.0, -0.5], "bonds_at_the_saddle": "C–C 2.08 Å", "log10_prefactor": 14.5}, {"step": "SiH3Cl* → SiH2Cl* + H*", "times": "2", "rev-vdW-DF2": [-0.38, 0.04, 12.9, 13.0, 13.0], "r²SCAN+rVV10": [-0.49, 0.04, 12.9, 13.0, 13.0], "optB88-vdW": [-0.24, 0.05, 12.8, 12.9, 12.9], "RPBE": [-0.37, 0.05, 12.8, 12.9, 12.9], "bonds_at_the_saddle": "Si–H 2.10 Å", "log10_prefactor": 13.3}, {"step": "SiH2Cl* → SiHCl* + H*", "times": "2", "rev-vdW-DF2": [0.29, 0.3, 10.7, 11.2, 11.6], "r²SCAN+rVV10": [0.35, 0.35, 10.1, 10.8, 11.3], "optB88-vdW": [0.3, 0.33, 10.4, 10.9, 11.3], "RPBE": [0.25, 0.28, 10.9, 11.4, 11.7], "bonds_at_the_saddle": "Si–H 2.27 Å", "log10_prefactor": 13.9}, {"step": "SiHCl* → SiCl* + H*", "times": "2", "rev-vdW-DF2": [0.13, 0.24, 11.1, 11.5, 11.8], "r²SCAN+rVV10": [0.31, 0.31, 10.4, 11.0, 11.4], "optB88-vdW": [0.12, 0.28, 10.7, 11.2, 11.5], "RPBE": [-0.11, 0.21, 11.4, 11.8, 12.0], "bonds_at_the_saddle": "Si–H 2.22 Å", "log10_prefactor": 13.6}, {"step": "CH* → C* + H*", "rev-vdW-DF2": [0.66, 1.14, 2.7, 4.7, 6.0], "r²SCAN+rVV10": [0.6, 1.11, 3.1, 5.0, 6.3], "optB88-vdW": [0.8, 1.27, 1.4, 3.6, 5.1], "RPBE": [0.64, 1.18, 2.4, 4.4, 5.8], "bonds_at_the_saddle": "C–H 1.90 Å", "log10_prefactor": 14.7}, {"step": "SiCl* + H* → HCl* + Si*", "times": "2", "rev-vdW-DF2": [0.86, 1.26, 0.1, 2.3, 3.9], "r²SCAN+rVV10": [0.89, 1.33, -0.6, 1.7, 3.4], "optB88-vdW": [0.86, 1.29, -0.2, 2.1, 3.7], "RPBE": [0.97, 1.61, -3.7, -0.8, 1.3], "bonds_at_the_saddle": "Si–Cl 2.65 Å, Cl–H 1.52 Å", "log10_prefactor": 13.4}, {"step": "HCl* → HCl(g)", "times": "2", "rev-vdW-DF2": [0.49, 0.49, 9.5, 10.2, 10.7], "r²SCAN+rVV10": [0.6, 0.6, 8.3, 9.2, 9.9], "optB88-vdW": [0.49, 0.49, 9.5, 10.2, 10.7], "RPBE": [0.12, 0.12, 13.0, 13.1, 13.1], "log10_prefactor": 14.5}, {"step": "2 C* → C2*", "times": "1/2", "rev-vdW-DF2": [-1.12, 1.1, 1.5, 3.5, 5.0], "r²SCAN+rVV10": [-0.98, 1.32, -0.9, 1.6, 3.3], "optB88-vdW": [-1.23, 1.04, 2.2, 4.1, 5.4], "RPBE": [-1.25, 1.0, 2.6, 4.4, 5.7], "bonds_at_the_saddle": "C–C 2.20 Å", "log10_prefactor": 13.2}, {"step": "C2* + H* → CHC*", "times": "1/2", "values": "as above"}, {"step": "CHC* + H* → C2H2*", "times": "3/2", "values": "as above"}, {"step": "C2H2* → C2H2(g)", "times": "3/2", "values": "as above"}, {"step": "2 H* → H2*", "times": "3/2", "values": "as above"}, {"step": "H2* → H2(g)", "times": "3/2", "values": "as above"}]}]}, "competing_reactions": {"fastest_steps_of_each_reactant_and_ligand": {"NiCp(NO)*": [{"step": "NiCp(NO)* → Ni(Cp)* + NO*", "values": "as above"}, {"step": "NiCp(NO)* + H* → Ni(NO)* + CpH*", "note": "Its top is the highest of several saddles.", "rev-vdW-DF2": [-0.12, 0.57, 6.6, 7.6, 8.4], "r²SCAN+rVV10": [-0.08, 0.57, 6.6, 7.6, 8.4], "optB88-vdW": [-0.18, 0.62, 6.1, 7.3, 8.1], "RPBE": [-0.39, 0.61, 6.2, 7.4, 8.1], "bonds_at_the_saddle": "Ni–C 2.02 Å, C–H 1.46 Å", "log10_prefactor": 12.7}, {"step": "NiCp(NO)* → Ni(cyclo[CCHCHCHCH])(NO)* + H*", "rev-vdW-DF2": [0.84, 1.07, 4.0, 5.7, 6.9], "r²SCAN+rVV10": [0.9, 1.05, 4.2, 5.9, 7.1], "optB88-vdW": [0.91, 1.21, 2.6, 4.5, 5.9], "RPBE": [0.86, 1.22, 2.5, 4.4, 5.8], "bonds_at_the_saddle": "C–H 1.90 Å", "log10_prefactor": 15.1}, {"step": "NiCp(NO)* → NiCp(NO)(g)", "rev-vdW-DF2": [2.93, 2.93, -13.4, -8.0, -4.2], "r²SCAN+rVV10": [3.27, 3.27, -16.9, -10.9, -6.7], "optB88-vdW": [2.87, 2.87, -12.7, -7.4, -3.8], "RPBE": [1.34, 1.34, 3.6, 6.1, 7.7], "log10_prefactor": 17.8}], "SiH3Cl*": [{"step": "SiH3Cl* → SiH2Cl* + H*", "values": "as above"}, {"step": "SiH3Cl* → SiH3* + Cl*", "rev-vdW-DF2": [-0.56, 0.6, 6.5, 7.6, 8.4], "r²SCAN+rVV10": [-0.7, 0.62, 6.4, 7.5, 8.3], "optB88-vdW": [-0.46, 0.64, 6.1, 7.3, 8.1], "RPBE": [-0.43, 0.66, 5.9, 7.1, 7.9], "bonds_at_the_saddle": "Si–Cl 3.14 Å", "log10_prefactor": 12.9}, {"step": "SiH3Cl* → SiH3Cl(g)", "rev-vdW-DF2": [1.84, 1.84, -2.5, 0.9, 3.2], "r²SCAN+rVV10": [2.12, 2.12, -5.4, -1.6, 1.1], "optB88-vdW": [1.7, 1.7, -1.0, 2.1, 4.2], "RPBE": [1.07, 1.07, 5.8, 7.7, 9.0], "log10_prefactor": 17.0}], "(Cp)*": [{"step": "(Cp)* → cyclo[CCHCHCHCH]* + H*", "values": "as above"}, {"step": "(Cp)* → CHCHCHCHCH*", "rev-vdW-DF2": [0.86, 1.07, 1.0, 2.9, 4.3], "r²SCAN+rVV10": [0.86, 1.11, 0.6, 2.6, 4.0], "optB88-vdW": [0.87, 1.1, 0.7, 2.7, 4.1], "RPBE": [0.92, 1.13, 0.4, 2.4, 3.9], "bonds_at_the_saddle": "C–C 2.09 Å", "log10_prefactor": 12.4}], "NO*": [{"step": "NO* → N* + O*", "rev-vdW-DF2": [-1.4, 1.03, 1.5, 3.3, 4.6], "r²SCAN+rVV10": [-1.7, 0.96, 2.2, 3.9, 5.1], "optB88-vdW": [-1.48, 1.02, 1.5, 3.3, 4.6], "RPBE": [-0.91, 1.37, -2.2, 0.3, 2.0], "bonds_at_the_saddle": "N–O 1.53 Å", "log10_prefactor": 12.3}, {"step": "NO* → NO(g)", "values": "as above"}]}, "the_precursor_alone": {"about": "One dose and purge of the precursor on the clean face at 400 °C, in rev-vdW-DF2's simulation.", "gases_given_off_less_taken_up_per_nm2": {"NiCp(NO)(g)": -6.5, "NO(g)": 6.3, "H2(g)": 2.7, "CpH(g)": 2.2, "N2(g)": 0.1, "C2H2(g)": 0.0059}, "left_on_each_nm2": {"cyclo[CCCHCHCH]*": 3.5, "Ni*": 3.3, "cyclo[CH(Si)CHCHCHCH]*": 0.51, "CHCHC*": 0.23, "C2*": 0.22, "O*": 0.2}, "one_of_its_routes": "NiCp(NO)(g) → Ni* + 2/3 CpH(g) + 1/3 cyclo[CCCHCHCH]* + NO(g)", "steps": [{"step": "NiCp(NO)(g) → NiCp(NO)*", "values": "as above"}, {"step": "NiCp(NO)* → Ni(Cp)* + NO*", "times": "1/3", "values": "as above"}, {"step": "Ni(Cp)* → Ni(cyclo[CCHCHCHCH])* + H*", "times": "1/3", "rev-vdW-DF2": [0.58, 0.79, 6.1, 7.2, 8.1], "r²SCAN+rVV10": [0.54, 0.74, 6.5, 7.6, 8.4], "optB88-vdW": [0.72, 0.96, 4.2, 5.8, 6.8], "RPBE": [0.68, 0.96, 4.2, 5.7, 6.8], "bonds_at_the_saddle": "C–H 1.91 Å", "log10_prefactor": 14.2}, {"step": "Ni(cyclo[CCHCHCHCH])* → Ni* + cyclo[CCHCHCHCH]*", "times": "1/3", "rev-vdW-DF2": [0.41, 0.71, 4.7, 6.1, 7.0], "r²SCAN+rVV10": [0.43, 0.78, 4.0, 5.4, 6.5], "optB88-vdW": [0.34, 0.64, 5.4, 6.7, 7.5], "RPBE": [0.25, 0.64, 5.5, 6.7, 7.6], "bonds_at_the_saddle": "Ni–C 3.31 Å", "log10_prefactor": 12.3}, {"step": "cyclo[CCHCHCHCH]* → cyclo[CCCHCHCH]* + H*", "times": "1/3", "values": "as above"}, {"step": "NiCp(NO)* + H* → Ni(NO)* + CpH*", "times": "2/3", "values": "as above"}, {"step": "CpH* → CpH(g)", "times": "2/3", "rev-vdW-DF2": [2.15, 2.15, -4.3, -0.4, 2.2], "r²SCAN+rVV10": [2.41, 2.41, -7.1, -2.7, 0.3], "optB88-vdW": [2.06, 2.06, -3.3, 0.3, 2.9], "RPBE": [0.99, 0.99, 8.1, 9.8, 10.9], "log10_prefactor": 18.5}, {"step": "Ni(NO)* → Ni* + NO*", "times": "2/3", "rev-vdW-DF2": [0.09, 0.39, 7.7, 8.4, 8.9], "r²SCAN+rVV10": [0.12, 0.4, 7.7, 8.4, 8.9], "optB88-vdW": [0.09, 0.37, 8.0, 8.7, 9.1], "RPBE": [0.08, 0.5, 6.5, 7.4, 8.1], "bonds_at_the_saddle": "Ni–O 2.51 Å", "log10_prefactor": 11.9}, {"step": "NO* → NO(g)", "values": "as above"}]}, "by_thermodynamics": {"about": "Each reactant's most favourable overall reaction by itself or with the film, whatever its rate, among the calculated solids and this network's gases, by rev-vdW-DF2's free energy at 300 °C.", "NiCp(NO)": {"reaction": "29/4 Ni2Si(s) + NiCp(NO)(g) → 1/2 Ni31Si12(s) + 1/4 Si3N4(s) + 1/2 SiO2(s) + 15/4 C(s) + 5/4 CH4(g)", "electronic energy, and free energy at 200, 300 and 400 °C with each gas at 1 bar, in eV": {"rev-vdW-DF2": [-7.29, -7.07, -7.02, -6.96], "r²SCAN+rVV10": [-7.96, -7.74, -7.69, -7.63], "optB88-vdW": [-7.83, -7.61, -7.56, -7.5], "RPBE": [-5.77, -5.54, -5.49, -5.44]}, "agreement": "The functionals agree on the sign at 300 °C, where they differ by up to 2.20 eV, or 32% of its mean size."}, "SiH3Cl": {"reaction": "3/4 Ni2Si(s) + SiH3Cl(g) → 3/2 NiSi(s) + 1/4 SiCl4(g) + 3/2 H2(g)", "electronic energy, and free energy at 200, 300 and 400 °C with each gas at 1 bar, in eV": {"rev-vdW-DF2": [-0.48, -0.79, -0.85, -0.9], "r²SCAN+rVV10": [-0.42, -0.73, -0.79, -0.85], "optB88-vdW": [-0.39, -0.7, -0.75, -0.81], "RPBE": [-0.24, -0.56, -0.61, -0.67]}, "agreement": "The functionals agree on the sign at 300 °C, where they differ by up to 0.24 eV, or 32% of its mean size."}}, "decomposition_in_the_gas": {"method": "Single points in Gaussian bases in our DFT code, on PBE0-D3(BJ) structures, for the single steps that a search with the learned potential OrbMol-v2 found likeliest. Saddles have transition-state theory's rates, and bonds that break without one a ceiling, from rejoining at every collision. The rates are for 10 Pa of the vapour in 100 Pa of N2, and are forward ones alone, so less is lost where the products rejoin. Surfaces, chains and routes of several steps aren't counted, and can be far faster. Against 5 measured rates of silanes' and aluminium alkyls' eliminations at high pressure, the rates were off by a mean factor of 18.1 in ωB97M-V, 19.8 in PBE0-D3(BJ) and 86.0 in r²SCAN-D4. As free-energy barriers, in ωB97M-V, 8 differences between them of over 0.2 eV (0.68 on average) were 29% off, and 100% had the right sign. So ωB97M-V missed our pass mark (tenfold, with differences under 50% off and 85% right in sign). No transition metal's rate was checked, nor the slowing at low pressure. These rates aren't in the simulation.", "NiCp(NO)": {"fastest_at_400_°C": "NiCp(NO) → NiCp + NO", "doubts": ["Some of these results are doubtful; see the notes after them."], "log10 of a ceiling on the calculated channels' forward rate per second at 200, 300 and 400 °C": {"ωB97M-V": [-5.5, -1.3, 1.3], "PBE0-D3(BJ)": [-10.2, -5.0, -1.4], "r²SCAN-D4": [-22.2, -14.8, -9.7], "ωB97M(2)": [-17.9, -11.3, -6.7], "CCSD(T)": [-17.3, -10.8, -6.3]}, "notes_on_the_results": {"doubts": ["ωB97M-V's energy of NiCp(NO) → NiCp + NO is 108 kJ/mol below CCSD(T)'s 351 (both electronic), so the main value is unsure."]}}, "SiH3Cl": {"fastest_at_400_°C": "SiH3Cl → SiHCl + H2", "log10 of the calculated channels' forward rate per second at 200, 300 and 400 °C": {"ωB97M-V": [-16.1, -11.2, -7.7], "PBE0-D3(BJ)": [-14.9, -10.2, -6.9], "r²SCAN-D4": [-14.4, -9.8, -6.6], "ωB97M(2)": [-17.2, -12.1, -8.5], "CCSD(T)": [-16.5, -11.5, -8.0]}}}}, "simulated_growth": {"about": "Simulated every 25 °C. Growth is the metal's atoms a nm² in the last cycle, and counts from 0.15. It's unlimited, as in chemical vapour deposition, if it's over 30 or if a dose of the precursor by itself still deposits over a quarter as much after 200 to 1,900 s of it, on the shared steps, which lack any traps or routes that this cycle's add. That deposit may then still be changing, by tenfold or more. What one reactant deposits otherwise is named at about that share, and etching is a net loss of the metal. Such rates assume an endless supply of gas. Self-limited growth needn't be saturated, since the cycle may clear the residues that stop a reactant by itself. A window is where growth is self-limited, the metal's share of the deposit is within 9 at.% of the film's, the precursor doesn't go on depositing with its residues, and no foreign solid is named. One is named only if it's favoured at the end of every dose (in unlimited growth, of the precursor's), among the elements and the incomplete set of compounds, nearly all binary, that were calculated. The face also has to hold over one atom a nm² of each of its foreign elements, even if only in whole ligands, so a solid may be favoured within a window too. Of several, the one that gains most for each of its atoms is named, though another may be more stable. Where the cycles swing, and no solid passes that test in all of them, one that passes it in over half of them is named. Wherever growth passed those tests as self-limited, up to five cycles were also run with the precursor's dose 100 times as long, and likewise with that of any co-reactant with Al or Zn. The precursor's part of a deposit is its metal, and that co-reactant's is all the rest. Unless that part was then under 4.5 atoms a nm², or under 7.5 times the usual growth, whole runs followed with the dose 10 and 100 times as long, and one that swings gives its mean. A rise from one length to the next is steep if each usual dose's length adds over 0.15 atoms a nm², and over a quarter of the usual growth. Growth doesn't count as self-limited where that part passes 45 atoms a nm² (80 for the precursor on a metal, with a co-reactant of Si or B, or with one of Al or Zn where the precursor alone deposits under 0.15) with or after a steep rise, even if it then levels off. Where the hundredfold dose gave under 45, but over 13.5 and over 22.5 times the usual growth, a dose 1,000 times as long was run too, which counts only if its own rise is steep. All those runs start from the clean face, which a longer dose can poison sooner, so a rise can be missed. The amounts are given up to 400 °C, and not for the further runs. All four functionals put every checked deposition from a halide, a carbonyl or RuO4 too far uphill, by about half of its enthalpy's mean size, so a lack of growth, or etching, may be false even where they agree.", "doubt": "As the precursor lands, a ligand already lets go of much of its hold on the metal, so its binding includes that, and its first barriers aren't those of the whole molecule. Whether a search finds such a form is partly chance, and can make similar precursors' binding differ by over 2 eV. The precursor's carbon has no sink in the model's main runs, so any that stays shuts the face, and limits the growth by assumption. A lack of deposition by the precursor alone, or a window's upper end, is therefore no sign that it's stable. In the other limit, if its carbon can also become graphite with no barrier, which may be too easy, the precursor alone first goes on depositing at 475 °C in rev-vdW-DF2. Only bare C atoms and chains become graphite, so any other fragments can jam the face, and delay that by over 100 K. Near or below the simulated amounts of Si* and SiCl*, DFT's layers rebuild the face or react, so their saturation is unsure, and a real face may go on reacting.", "rev-vdW-DF2": {"outcomes": {"50 to 125 °C": "no growth of Ni2Si, with solid Si3N4 favoured", "150 °C": "no growth of Ni2Si", "175 °C": "no growth of Ni2Si, with solid NiCl2 favoured", "200 °C": "no growth of Ni2Si", "225 to 475 °C": "no growth of Ni2Si, with solid SiC favoured", "500 to 650 °C": "self-limited growth, off the film's composition, with solid SiC favoured"}, "°C": [100, 150, 200, 250, 300, 350, 400], "Ni in a cycle": [0, 0.037, 0, 0, 0, 0, 0], "Si in a cycle": [0, 0, 0.033, 0, 0, 0, 0], "Ni from the precursor alone, with no sink for its carbon": [0.015, 0.015, 0, 0, 0, 0, 0], "Ni from the precursor alone, if its residues can form solids, and its carbon graphite, with no barrier": [0.015, 0.015, 0, 0, 0, 0, 0.02], "still_changing_in_the_last_cycle": "175 and 650 °C", "earlier_cycles_that_did_grow_where_the_last_doesn't,_if_ten_or_more": {"200 °C": 15, "250 °C": 23, "275 °C": 16}, "C left in broken ligands by its first dose": [0.98, 4.1, 9.4, 19, 20, 22, 21], "at_400_°C_where_the_cycles_give_no_growth": {"left_on_each_nm2": {"Si*": 20, "CHCHC*": 2.8, "C2*": 1.9, "cyclo[CCCHCHCH]*": 1.0}, "most_limiting_step": "CHC* + H* → C2H2*, in the dose and purge of SiH3Cl. Its barrier on the bare face is 0.50 eV. Made ten times faster both ways, it raises the growth a few cycles later from 0.0016 to 0.0082, the most of 19 tried that pile up no residue. Over the last 20 of 200 more cycles the mean growth is 0.0059 with that haste, and 0.0016 without."}}, "r²SCAN+rVV10": {"outcomes": {"50 to 75 °C": "no growth of Ni2Si, with solid Si3N4 favoured", "100 to 125 °C": "self-limited growth, off the film's composition, with solid Si3N4 favoured", "150 °C": "no growth of Ni2Si", "175 to 200 °C": "no growth of Ni2Si, with solid NiCl2 favoured", "225 °C": "no growth of Ni2Si, with solid C favoured", "250 to 325 °C": "self-limited growth, off the film's composition, with solid SiC favoured", "350 to 475 °C": "no growth of Ni2Si, with solid SiC favoured", "500 to 625 °C": "self-limited growth, off the film's composition, with solid SiC favoured", "650 °C": "self-limited growth, off the film's composition, with solid C favoured"}, "°C": [100, 150, 200, 250, 300, 350, 400], "Ni in a cycle": [2.9, 0.046, 0.0059, 3.8, 5.1, 0, 0.0059], "Si in a cycle": [4.1, 0, 0, 7.6, 10, 0, 0.012], "Ni from the precursor alone, with no sink for its carbon": [0.0093, 0.027, 0, 0, 0, 0, 0], "Ni from the precursor alone, if its residues can form solids, and its carbon graphite, with no barrier": [0.0093, 0.027, 0, 0, 0, 0, 0.0099], "still_changing_in_the_last_cycle": "75, 125 to 175 and 250 °C", "earlier_cycles_that_did_grow_where_the_last_doesn't,_if_ten_or_more": {"150 °C": 13, "175 °C": 26}, "C left in broken ligands by its first dose": [0.25, 1.7, 10, 19, 20, 20, 20], "at_75_°C_where_the_cycles_give_no_growth": {"left_on_each_nm2": {"SiCl*": 9.6, "NiCp(NO)*": 2.7}, "most_limiting_step": "None was confirmed. Making CpH* → CpH(g) ten times faster both ways raises the growth a few cycles later from 0.018 to 0.042, the most of 7 tried that pile up no residue, but that gain fades. Over the last 20 of 200 more cycles the mean growth is 0.0047 with that haste, and 0.0057 without. No other step was followed so long."}}, "optB88-vdW": {"outcomes": {"50 to 125 °C": "no growth of Ni2Si, with solid Si3N4 favoured", "150 to 175 °C": "no growth of Ni2Si, with solid NiCl2 favoured", "200 °C": "no growth of Ni2Si, with solid SiO2 favoured", "225 °C": "self-limited growth, off the film's composition", "250 °C": "self-limited growth, off the film's composition, with solid SiC favoured", "275 to 500 °C": "no growth of Ni2Si, with solid SiC favoured", "525 to 625 °C": "self-limited growth, off the film's composition, with solid SiC favoured", "650 °C": "self-limited growth, off the film's composition, with solid C favoured"}, "°C": [100, 150, 200, 250, 300, 350, 400], "Ni in a cycle": [0, 0.026, 0, 2.0, 0, 0, 0], "Si in a cycle": [0, 0, 0, 3.5, 0, 0, 0], "Ni from the precursor alone, with no sink for its carbon": [0, 0.025, 0, 0, 0, 0, 0], "Ni from the precursor alone, if its residues can form solids, and its carbon graphite, with no barrier": [0, 0.025, 0, 0, 0, 0, 0.017], "still_changing_in_the_last_cycle": "150 to 175 and 500 °C", "earlier_cycles_that_did_grow_where_the_last_doesn't,_if_ten_or_more": {"200 °C": 18, "275 °C": 10}, "where_the_layer_swings_from_cycle_to_cycle_so_that_the_last_ones'_mean_is_given": "225 °C", "C left in broken ligands by its first dose": [1.8, 4.6, 6.3, 18, 22, 21, 21], "at_200_°C_where_the_cycles_give_no_growth": {"left_on_each_nm2": {"Si*": 11, "SiCl*": 4.5, "cyclo[CCCHCHCH]*": 3.6, "O*": 1.1}, "most_limiting_step": "None was found within a few cycles, but making (Cp)* + H* → CpH* ten times faster both ways helps later. Over the last 20 of 200 more cycles the mean growth is 0.00049 with that haste, and 0.00012 without. No other step was followed so long."}}, "RPBE": {"outcomes": {"50 to 75 °C": "no growth of Ni2Si, with solid Si3N4 favoured", "100 to 150 °C": "no growth of Ni2Si", "175 to 325 °C": "no growth of Ni2Si, with solid SiC favoured", "350 to 525 °C": "no growth of Ni2Si, with solid C favoured", "550 to 600 °C": "self-limited growth, off the film's composition, with solid C favoured", "625 to 650 °C": "no growth of Ni2Si, with solid SiC favoured"}, "°C": [100, 150, 200, 250, 300, 350, 400], "Ni in a cycle": [0, 0, 0, 0, 0, 0, 0], "Si in a cycle": [0, 0.0051, 0, 0, 0, 0, 0], "Ni from the precursor alone, with no sink for its carbon": [0, 0, 0, 0, 0, 0, 0], "Ni from the precursor alone, if its residues can form solids, and its carbon graphite, with no barrier": [0, 0, 0, 0, 0, 0.0056, 0], "still_changing_in_the_last_cycle": "100, 475 and 525 °C", "C left in broken ligands by its first dose": [1.3, 5.0, 7.8, 10, 11, 11, 11], "at_400_°C_where_the_cycles_give_no_growth": {"left_on_each_nm2": {"Si*": 17, "CHCHC*": 1.9, "C2*": 1.9, "cyclo[CCCHCHCH]*": 0.95}, "most_limiting_step": "CHC* + H* → C2H2*, in the dose and purge of SiH3Cl. Its barrier on the bare face is 0.65 eV. Made ten times faster both ways, it raises the growth a few cycles later from 0.0019 to 0.0043, the most of 3 tried that pile up no residue. Over the last 20 of 200 more cycles the mean growth is 0.0074 with that haste, and 0.00069 without."}}, "rev-vdW-DF2, if every adsorbate crowds every other": {"50 to 500 °C": "no growth of Ni2Si", "525 to 650 °C": "no growth of Ni2Si; the precursor by itself deposits more if its residues can form Ni3C (which is unstable to its elements at 300 °C, and so stands for an impure film)"}, "rev-vdW-DF2, if a metal atom can join or leave the film with one halogen, as at a kink": {"50 to 125 °C": "no growth of Ni2Si, with solid Si3N4 favoured", "150 °C": "no growth of Ni2Si", "175 °C": "no growth of Ni2Si, with solid NiCl2 favoured", "200 °C": "no growth of Ni2Si", "225 to 475 °C": "no growth of Ni2Si, with solid SiC favoured", "500 to 650 °C": "self-limited growth, off the film's composition, with solid SiC favoured"}}, "one_simulated_cycle": {"about": "Cycle 57 of rev-vdW-DF2's simulation at 500 °C, on each nm². Only the largest amounts are given.", "doses": [{"dose": "NiCp(NO)", "gases_given_off_less_taken_up": {"NiCp(NO)(g)": -0.94, "NO(g)": 0.93, "H2(g)": 0.77, "C2H2(g)": 0.75}, "left_after_its_purge": {"Si*": 18, "C2*": 6.0, "CHCHC*": 0.99, "cyclo[CCCHCHCH]*": 0.35}, "change_in_solids": {"NiSi2(s)": 0.94}}, {"dose": "SiH3Cl", "gases_given_off_less_taken_up": {"SiH3Cl(g)": -2.4, "H2(g)": 2.1, "C2H2(g)": 1.6, "HCl(g)": 1.3, "SiCl2(g)": 0.51, "Cl(g)": 0.071}, "left_after_its_purge": {"Si*": 20, "C2*": 5.6, "cyclo[CCCHCHCH]*": 0.45}, "change_in_solids": {}}]}, "simulated_window_up_to_400_°C": {"rev-vdW-DF2": "none", "r²SCAN+rVV10": "none", "optB88-vdW": "none", "RPBE": "none", "agreement": "No functional has one.", "rev-vdW-DF2, if every adsorbate crowds every other": "none", "rev-vdW-DF2, if a metal atom can join or leave the film with one halogen, as at a kink": "none", "self-limited growth, without the window's other conditions": {"rev-vdW-DF2": "none", "r²SCAN+rVV10": "100 to 125 and 250 to 325 °C", "optB88-vdW": "225 to 250 °C", "RPBE": "none"}}}